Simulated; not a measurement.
{"formula": "Y5NS5", "space_group": "C2/m", "property": "orbital make-up of the electronic states", "method": {"name": "r²SCAN, with Löwdin's projections of the states", "program": "our DFT code", "known_error": "In our tests on 61 crystals, our DFT code and VASP agreed within 0.05 eV on a centre and 1 point on a share nine times in ten, but another choice of orbitals often changes a share by 10 to 60% of itself, and typically moves a centre by 0.1 eV, or by 0.3 for an early metal's d and 0.7 for a metal's p."}, "notes": ["Our DFT code projects the states on free atoms' orbitals, made orthogonal by Löwdin's method, and our own script averages over energy, so counts and shares are approximate.", "A shell's centre is the mean energy of the middle 80% of its filled states, over all its element's atoms, and its marks are the means around their 10% and 90% points. Its count includes its share of the bonds, so a formally empty shell has one too.", "What a shell has below the lowest energy that is counted, as in the 2s bands of N, O and F, is left out, so its count can be short.", "Energies are from the Fermi level, and states are counted down to −12 eV. A shell may have gaps between its marks, so its centre is a mean and needn't be a level. Weight in a distant band can pull a mark far out, and the centre too.", "Densities of states are of both spins, and are converged to about 5%, except beside narrow peaks and in dips. Those at the Fermi level are averaged over about 0.1 eV, so beside a steep edge they take in its tail.", "The rest of the states lies in shells that aren't named, such as most elements' outer s, or in no orbital, as between the atoms. Most metals' empty p shells aren't projected on, so their neighbours' counts and shares take in part of that weight.", "The d shell of Y is wide enough to take in part of the neighbours' states, so its weight in the filled states and at the Fermi level can be too high."], "structure": {"cell": {"a": 12.162, "b": 5.422, "c": 7.582, "beta": 108.52}, "sites": [["Y", "2a", 0, 0, 0], ["Y", "4i", 0.3451, 0, 0.6853], ["Y", "4i", 0.3513, 0, 0.1589], ["N", "2b", 0, 0.5, 0], ["S", "2d", 0, 0.5, 0.5], ["S", "4i", 0.1675, 0, 0.8343], ["S", "4i", 0.1743, 0, 0.331]], "relaxed_in": "r²SCAN", "starting_structure": "a calculated one from the Alexandria database"}, "values": {"filled_shells": {"Y 4d": {"electrons_per_atom": 1.7, "centre_eV": -3.89, "lower_mark_eV": -5.8, "upper_mark_eV": -0.4}, "N 2p": {"electrons_per_atom": 4.2, "centre_eV": -3.68, "lower_mark_eV": -4.5, "upper_mark_eV": -3.2}, "S 3p": {"electrons_per_atom": 4.7, "centre_eV": -4.59, "lower_mark_eV": -5.8, "upper_mark_eV": -3.2}}, "states_at_the_fermi_level_per_eV_per_atom": 0.27, "mean_states_per_eV_per_atom_in_ranges_from_the_fermi_level": {"−1.5 to 0 eV": 0.12, "−0.3 to 0 eV": 0.24, "0 to 0.3 eV": 0.31, "0 to 1.5 eV": 0.38}, "shares_at_the_fermi_level_percent": {"Y 4d": 86, "S 3p": 8, "N 2p": 2, "the rest": 5}, "states_at_the_fermi_level_per_eV_per_atom_of_its_element": {"Y 4d": 0.51, "N 2p": 0.054, "S 3p": 0.046}}, "ground_state": {"method": "r²SCAN", "program": "our DFT code", "energy_above_hull_meV_per_atom": 68, "magnetic_order": "none"}, "notes_on_the_results": {"notes": ["Within 1.5 eV of the Fermi level the density of states, per eV and atom and averaged over about 0.1 eV, is highest (0.60) at the upper end of that range. Unaveraged, it is under 0.002, as in a gap or a very light band, from about −2.68 to −1.18 eV."]}, "run_times": {"this_property": ["Our DFT code, r²SCAN single point with density of states (11 atoms, 245 k-points, 1,764-point k-mesh for the density of states): 59 s on 16 vCPUs (Intel Xeon)."]}}